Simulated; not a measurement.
{"material": "amorphous SiO₂/largely crystalline HfO₂ with an oxide layer of 50% Be and 50% V, at 10.9×10¹⁴ cations/cm²", "family": "thinner and thicker dipole layers between amorphous silica and largely crystalline hafnia", "design": {"dopant": "V", "codopant": "Be", "share": 50, "cations": 12}, "added_cations_1e14_per_cm2": {"Be": 5.44, "V": 5.44}, "method": "Learned potentials made this structure. NEP89 quenched the two films, and PET-MAD relaxed them, and then, with every mass set to 25 u, melted the middle of the stack at 5000 K, held it at 3200 K for 4.5 ps, cooled it to 1400 K in 9 ps and then to 100 K, and relaxed it. r²SCAN at 500 eV (PAW, Γ point, dipole correction) then relaxed it for up to 12 steps, towards 0.12 eV/Å. Atoms tagged 0 stayed where the potentials put them, and those tagged 2 moved as one body. The undoped stacks' and crystalline oxides' values were calculated beforehand in the DFT code, with the same PAW files. A threshold shift is the vacuum step of a blank, which is the same stack with a layer of HfO₂, less this stack's. The blank's layer has as many cations as this one. What HSE06 adds to the blank is taken from a blank with eight. No cell was tested for whether bonds still join the silica to the hafnia.", "check_against_measurements": "At this dose the method failed its check. With La, Al and Y, mean shifts from the blank were 0.37 V off, where predicting no shift gives 0.29, though the three came out in the measured order. From the stack with no layer, which wasn't the check's zero, they were 0.20 V off. The measured values were interpolated or scaled from other doses, and the other elements and quantities are unchecked at this one. No measured shift was compared for Be. No measured shift was compared for V.", "limits": "There is no silicon channel, gate metal or fixed charge, and the layer was put at the interface by hand. The potentials have no explicit long-range electrostatics. PET-MAD's energies favour large dipoles more than r²SCAN's do, so it probably exaggerates differences between layers. The slab's free faces can set its gap. The melt's height is fixed by an assumed volume for each oxide, which the added thickness mostly repeats.", "note": "This is one small glass. Its step scatters from glass to glass by 0.6 to 1.2 V, depending on the layer, so only the mean of many is a prediction. A state's shares are as the DFT code divides it among the atoms, and another division would give other shares.", "zero_of_the_shifts": "The blank only adds HfO₂ to HfO₂, which should shift nothing, yet its vacuum step lies 0.41 ± 0.05 V from that of the stack with no layer, for an unknown cause. So the zero of these shifts is unsure by about that much, and those from the blank were mostly more negative than the measured ones. This layer's mean shift is negative from the blank and positive from the stack with no layer, so the calculation doesn't show which way it moves a threshold.", "threshold_shift_of_all_cells_V": {"mean": -0.042, "standard_error": 0.078, "cells": 124, "mean_from_the_stack_with_no_layer": 0.357}, "r2SCAN": {"vacuum_step_hafnia_less_silica_eV": -2.593, "slab_gap_eV": 1.015, "highest_filled_state_shares": {"O": 0.94, "Si": 0.04, "Hf": 0.0, "V": 0.0, "Be": 0.02}, "lowest_empty_state_shares": {"O": 0.25, "Si": 0.0, "Hf": 0.02, "V": 0.72, "Be": 0.0}, "threshold_shift_V": 0.046, "largest_force_left_eV_per_angstrom": 0.093, "dopants": {"Be": {"effective_coordination_number": 3.07, "oxygen_bond_angstrom": 1.569, "share_of_its_oxygens_on_Si": 0.29, "share_of_its_oxygens_on_Hf": 0.41}, "V": {"effective_coordination_number": 3.96, "oxygen_bond_angstrom": 1.726, "share_of_its_oxygens_on_Si": 0.33, "share_of_its_oxygens_on_Hf": 0.46}}, "Si_O_Si_bridges": 39, "oxygens_on_one_Si": 18, "O_O_bonds": 0}, "structure_from_the_learned_potentials": {"cell_angstrom": [10.5, 10.5, 30.0], "elements": "O O Si O O O O Si Si O O Si O O O Si O O Si Si Si O O Si O O O Si O O Si Si O O O O O Si Si O O O Si Si O O Si O O Si O O O O O O O O O Si O Si Si O O O O Si Si O O Si Hf O O O Hf Hf O O O Hf O Hf O Hf Hf O O Hf Hf O O O O Hf O O O O Hf Hf O Hf Hf O O O O O O O O O Hf Hf Hf Hf O O O O O Hf O O Hf O O O O Hf O O O Hf Hf O O O Hf O O O O O O V O O Be O O O O V Be O Be O V Be O O O O V Be V O O O Be V O O O", "tags": "100010111010110001101101111100110011101101010001000101011110010100001000112212121111212222222122211212122112112211121222122111111112122211221221111111111111111111111111111111111", "positions_angstrom": [[9.656, 2.197, 11.014], [0.514, 7.755, 8.08], [7.578, 5.099, 6.119], [5.448, 2.96, 7.473], [9.351, 5.623, 13.394], [6.96, 9.418, 5.901], [4.726, 9.273, 12.801], [8.221, 2.98, 11.232], [2.66, 0.524, 9.552], [1.35, 4.02, 5.534], [9.649, 1.734, 17.784], [0.034, 3.964, 6.519], [1.274, 1.334, 9.723], [8.861, 9.488, 15.777], [3.249, 5.728, 5.764], [6.077, 6.374, 8.372], [7.47, 6.648, 5.545], [9.59, 6.338, 9.497], [10.256, 0.99, 10.145], [3.808, 7.034, 6.529], [4.498, 4.506, 11.218], [8.34, 7.456, 11.394], [5.039, 7.69, 5.7], [3.781, 2.788, 13.355], [5.607, 6.78, 19.643], [8.39, 4.546, 10.784], [3.423, 3.501, 11.962], [8.249, 6.094, 10.367], [6.71, 7.757, 7.805], [0.316, 5.029, 7.71], [6.83, 0.616, 9.848], [7.746, 9.812, 14.711], [4.504, 6.445, 7.902], [2.979, 3.756, 7.605], [4.789, 3.647, 14.289], [3.085, 0.093, 11.055], [7.287, 2.134, 10.149], [4.164, 3.02, 8.43], [5.024, 8.698, 14.292], [6.008, 9.468, 17.582], [4.05, 3.232, 5.282], [1.8, 6.142, 9.708], [5.555, 2.891, 5.866], [8.461, 2.8, 17.44], [9.461, 0.794, 8.713], [3.743, 1.508, 8.838], [9.966, 0.881, 7.183], [5.55, 0.32, 10.778], [0.534, 10.145, 6.87], [2.902, 4.169, 6.014], [2.411, 9.718, 8.61], [6.683, 6.31, 9.873], [6.595, 4.036, 5.354], [6.61, 8.65, 14.593], [0.008, 2.388, 6.906], [4.375, 1.314, 13.026], [0.656, 3.343, 19.492], [5.853, 4.569, 12.006], [2.242, 8.065, 11.656], [0.559, 6.25, 8.721], [9.084, 4.483, 5.953], [4.447, 0.118, 11.934], [1.488, 8.949, 7.524], [4.575, 3.938, 9.691], [8.576, 0.774, 6.373], [6.12, 1.372, 5.691], [6.996, 5.216, 7.654], [7.029, 0.372, 6.627], [2.319, 6.541, 11.215], [2.605, 8.134, 6.638], [6.599, 0.377, 8.252], [6.583, 7.89, 6.181], [5.668, 0.672, 16.631], [4.846, 1.103, 18.814], [6.44, 5.477, 24.71], [1.521, 0.229, 22.904], [1.022, 1.603, 18.262], [2.632, 8.976, 23.186], [8.027, 8.832, 21.066], [9.298, 3.728, 22.706], [6.982, 4.98, 14.432], [1.741, 5.184, 19.17], [8.534, 3.489, 16.043], [9.468, 3.827, 20.536], [3.998, 1.979, 24.675], [6.822, 8.753, 19.206], [0.046, 0.226, 24.291], [4.051, 0.23, 22.71], [9.247, 1.979, 24.666], [2.635, 1.979, 23.195], [7.882, 5.476, 23.182], [9.245, 5.482, 24.662], [6.442, 8.972, 24.711], [2.891, 1.986, 21.015], [1.189, 1.977, 24.718], [5.297, 0.224, 24.295], [4.049, 3.726, 22.711], [8.694, 9.656, 18.591], [7.721, 2.929, 12.731], [6.768, 3.725, 22.903], [3.943, 7.399, 20.558], [5.295, 7.224, 24.289], [4.536, 7.197, 14.591], [5.296, 3.725, 24.296], [7.884, 1.976, 23.188], [0.21, 5.664, 20.476], [5.124, 9.135, 20.385], [1.518, 3.727, 22.905], [10.409, 8.151, 12.75], [5.968, 3.738, 19.677], [9.296, 7.226, 22.699], [6.768, 0.226, 22.901], [0.517, 0.652, 20.025], [2.451, 8.441, 16.668], [5.223, 5.436, 15.26], [0.043, 3.727, 24.294], [3.863, 0.224, 20.523], [2.632, 5.479, 23.189], [1.188, 5.48, 24.712], [9.3, 0.231, 22.704], [7.016, 2.006, 17.731], [4.046, 7.224, 22.705], [6.441, 1.973, 24.715], [9.154, 0.032, 20.41], [2.666, 9.096, 21.131], [2.417, 10.029, 18.946], [4.135, 3.59, 20.619], [5.394, 1.827, 21.088], [8.887, 6.078, 16.118], [3.114, 5.46, 21.016], [7.073, 0.34, 19.866], [0.043, 7.226, 24.286], [3.441, 4.81, 16.15], [1.515, 7.227, 22.894], [3.998, 8.975, 24.661], [7.882, 8.976, 23.181], [6.879, 5.41, 18.816], [0.075, 8.785, 20.466], [6.766, 7.226, 22.893], [1.19, 8.974, 24.711], [9.389, 7.199, 20.586], [9.247, 8.978, 24.656], [3.996, 5.48, 24.666], [8.533, 2.051, 20.918], [10.365, 8.103, 17.341], [2.463, 2.69, 14.345], [6.128, 5.473, 17.049], [3.003, 3.184, 15.969], [1.314, 5.7, 12.242], [3.822, 5.983, 11.23], [1.404, 8.757, 12.694], [8.143, 5.394, 21.003], [0.702, 5.548, 17.533], [8.333, 9.838, 13.131], [7.829, 9.928, 10.494], [10.409, 6.637, 16.494], [9.239, 9.19, 17.206], [3.24, 3.936, 18.943], [1.314, 9.691, 20.17], [8.102, 7.078, 18.971], [6.249, 1.79, 19.573], [6.771, 4.071, 13.132], [6.915, 0.645, 15.131], [1.65, 3.027, 16.967], [1.65, 0.451, 16.475], [8.471, 3.95, 18.682], [2.461, 9.751, 15.616], [8.208, 4.811, 15.352], [0.178, 6.489, 13.323], [4.325, 9.867, 15.345], [4.186, 2.044, 16.464], [0.805, 6.649, 14.967], [2.433, 8.58, 18.212], [8.848, 9.117, 11.652], [2.61, 7.244, 19.057], [1.854, 9.428, 14.073], [10.26, 10.062, 11.014]]}, "structure_after_r2SCAN": {"cell_angstrom": [10.5, 10.5, 30.0], "elements": "O O Si O O O O Si Si O O Si O O O Si O O Si Si Si O O Si O O O Si O O Si Si O O O O O Si Si O O O Si Si O O Si O O Si O O O O O O O O O Si O Si Si O O O O Si Si O O Si Hf O O O Hf Hf O O O Hf O Hf O Hf Hf O O Hf Hf O O O O Hf O O O O Hf Hf O Hf Hf O O O O O O O O O Hf Hf Hf Hf O O O O O Hf O O Hf O O O O Hf O O O Hf Hf O O O Hf O O O O O O V O O Be O O O O V Be O Be O V Be O O O O V Be V O O O Be V O O O", "tags": "100010111010110001101101111100110011101101010001000101011110010100001000112212121111212222222122211212122112112211121222122111111112122211221221111111111111111111111111111111111", "positions_angstrom": [[9.662, 2.136, 11.015], [0.514, 7.755, 8.08], [7.578, 5.099, 6.119], [5.448, 2.96, 7.473], [9.249, 5.531, 13.138], [6.96, 9.418, 5.901], [4.678, 9.001, 12.635], [8.23, 2.911, 11.216], [2.66, 0.52, 9.538], [1.35, 4.02, 5.534], [9.441, 1.265, 17.517], [0.034, 3.964, 6.519], [1.276, 1.326, 9.728], [8.802, 8.938, 15.661], [3.249, 5.728, 5.764], [6.077, 6.374, 8.372], [7.47, 6.648, 5.545], [9.617, 6.321, 9.543], [10.267, 0.939, 10.141], [3.808, 7.034, 6.529], [4.489, 4.392, 11.22], [8.272, 7.399, 11.357], [5.039, 7.69, 5.7], [3.793, 2.512, 13.266], [5.347, 6.232, 19.507], [8.362, 4.461, 10.697], [3.474, 3.277, 11.891], [8.234, 6.024, 10.338], [6.71, 7.757, 7.805], [0.316, 5.029, 7.71], [6.834, 0.535, 9.84], [7.696, 9.425, 14.64], [4.504, 6.445, 7.902], [2.979, 3.756, 7.605], [4.757, 3.359, 14.237], [3.062, 0.025, 11.027], [7.248, 2.044, 10.207], [4.164, 3.02, 8.43], [4.952, 8.37, 14.102], [5.769, 8.988, 17.41], [4.05, 3.232, 5.282], [1.848, 6.053, 9.624], [5.555, 2.891, 5.866], [8.232, 2.331, 17.275], [9.461, 0.794, 8.713], [3.743, 1.508, 8.838], [9.966, 0.881, 7.183], [5.543, 0.123, 10.702], [0.534, 10.145, 6.87], [2.902, 4.169, 6.014], [2.411, 9.718, 8.61], [6.668, 6.269, 9.871], [6.595, 4.036, 5.354], [6.535, 8.31, 14.411], [0.008, 2.388, 6.906], [4.446, 1.058, 12.984], [0.42, 2.82, 19.304], [5.837, 4.486, 12.011], [2.202, 7.975, 11.486], [0.559, 6.25, 8.721], [9.084, 4.483, 5.953], [4.446, -0.097, 11.848], [1.488, 8.949, 7.524], [4.602, 3.935, 9.673], [8.576, 0.774, 6.373], [6.12, 1.372, 5.691], [6.996, 5.216, 7.654], [7.029, 0.372, 6.627], [2.31, 6.435, 11.138], [2.605, 8.134, 6.638], [6.599, 0.377, 8.252], [6.583, 7.89, 6.181], [5.5, 0.236, 16.504], [4.617, 0.622, 18.657], [6.145, 4.916, 24.5], [1.226, -0.332, 22.694], [0.79, 1.125, 18.054], [2.337, 8.415, 22.976], [7.748, 8.268, 20.869], [9.003, 3.166, 22.496], [6.883, 4.849, 14.401], [1.508, 4.648, 18.953], [8.252, 3.12, 15.929], [9.233, 3.298, 20.347], [3.703, 1.418, 24.465], [6.553, 8.211, 19.004], [-0.249, -0.336, 24.082], [3.756, -0.332, 22.5], [8.952, 1.417, 24.456], [2.34, 1.417, 22.985], [7.587, 4.915, 22.973], [8.95, 4.92, 24.452], [6.147, 8.411, 24.501], [2.625, 1.425, 20.796], [0.894, 1.416, 24.509], [5.002, -0.338, 24.086], [3.754, 3.165, 22.501], [8.441, 9.133, 18.421], [7.773, 2.894, 12.728], [6.472, 3.163, 22.694], [3.655, 6.852, 20.344], [5.0, 6.662, 24.079], [4.406, 6.895, 14.42], [5.001, 3.164, 24.086], [7.589, 1.414, 22.978], [-0.056, 5.133, 20.24], [4.837, 8.583, 20.166], [1.223, 3.166, 22.695], [10.362, 8.017, 12.59], [5.727, 3.204, 19.552], [9.001, 6.664, 22.489], [6.473, -0.336, 22.691], [0.231, 0.126, 19.79], [2.347, 8.012, 16.437], [5.064, 5.137, 15.157], [-0.252, 3.165, 24.084], [3.588, -0.339, 20.299], [2.337, 4.917, 22.979], [0.893, 4.918, 24.503], [9.005, -0.331, 22.494], [6.818, 1.528, 17.644], [3.751, 6.663, 22.495], [6.146, 1.412, 24.505], [8.887, -0.505, 20.222], [2.386, 8.545, 20.926], [2.151, 9.485, 18.753], [3.874, 3.03, 20.414], [5.15, 1.288, 20.956], [8.77, 5.746, 16.041], [2.828, 4.902, 20.806], [6.801, -0.237, 19.718], [-0.252, 6.665, 24.076], [3.277, 4.433, 16.057], [1.22, 6.666, 22.684], [3.703, 8.413, 24.451], [7.587, 8.414, 22.971], [6.65, 4.886, 18.724], [-0.192, 8.275, 20.327], [6.471, 6.665, 22.684], [0.895, 8.412, 24.501], [9.14, 6.675, 20.384], [8.952, 8.416, 24.446], [3.702, 4.918, 24.456], [8.215, 1.53, 20.689], [10.342, 7.692, 17.353], [2.434, 2.36, 14.197], [5.938, 5.047, 16.957], [2.86, 2.803, 15.859], [1.27, 5.598, 12.133], [3.783, 5.847, 11.3], [1.32, 8.676, 12.464], [7.88, 4.857, 20.808], [0.562, 5.057, 17.274], [8.316, 9.666, 13.106], [7.871, 9.876, 10.443], [10.305, 6.273, 16.37], [9.132, 8.686, 17.11], [3.009, 3.393, 18.737], [1.032, 9.177, 19.955], [7.866, 6.559, 18.782], [6.028, 1.253, 19.467], [6.788, 3.99, 13.081], [6.903, 0.243, 15.157], [1.464, 2.574, 16.79], [1.545, 0.041, 16.337], [8.268, 3.458, 18.532], [2.376, 9.375, 15.454], [8.001, 4.504, 15.374], [0.092, 6.358, 13.172], [4.235, 9.514, 15.173], [4.055, 1.655, 16.331], [0.662, 6.432, 14.854], [2.094, 8.051, 17.978], [8.85, 9.021, 11.599], [2.349, 6.709, 18.835], [1.788, 9.184, 13.896], [10.297, 10.006, 11.007]]}, "run_times": ["melt and quench of 2 cells with the learned potential PET-MAD, 64 runs (177 atoms): 2,160 to 5,797 s each on 4 vCPUs (AMD EPYC, Intel Xeon).", "r²SCAN relaxation, 128 runs (177 atoms): 133 to 955 s each on 16 vCPUs (AMD EPYC, Intel Xeon).", "HSE06 single point, 4 runs (177 atoms): 702 to 1,275 s each on 16 vCPUs (AMD EPYC, Intel Xeon)."]}